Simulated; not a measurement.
{"formula": "BaSr5Au6", "space_group": "Cmmm", "property": "relaxed structure and formation energy", "method": {"name": "r²SCAN", "program": "dft", "known_error": "On alloys and other crystals with few anions or none in our tests, it missed measured formation enthalpies by 0.05 eV per atom and volumes by 1.5% on average. Its competing phases and elements may have used any of our builds. Put on one zero, their energies agreed within 0.13 meV per atom in nine of ten, but about one magnetic run in fifty ended in another state."}, "notes": ["A learned potential took the relaxation's first steps, and DFT finished it. No distortion of lower symmetry was looked for, except any that an order of spins or orbitals brings, so the crystal may be unstable against one.", "The values with spin–orbit coupling rest on a further run, with no atom moved. All the others leave it out.", "The hull is built from a list of measured and predicted phases of these elements, in the same method. Most of those were relaxed by a learned potential and then loosely by DFT, which in a few left the potential's cell as it was.", "In our tests the cohesive energies of 22 transition metals missed by 0.4 eV per atom on average, and a compound carries its elements' errors in proportion.", "The states at the Fermi level are averaged over about 0.1 eV.", "A label such as Sr1 counts that element's sites, in the structure's order.", "The formation energy is relative to bcc Ba, fcc Sr (ferromagnetic in r²SCAN, unlike the real metal; the moments lower that metal by about 8 meV per Sr atom) and fcc Au.", "Our list of phases has no other structure of this formula, so none was compared."], "structure": {"cell": {"a": 5.431, "b": 16.291, "c": 7.665}, "sites": [["Ba", "2a", 0, 0, 0], ["Sr", "2d", 0, 0, 0.5], ["Sr", "4i", 0, 0.3327, 0], ["Sr", "4j", 0, 0.3327, 0.5], ["Au", "4l", 0, 0.5, 0.2605], ["Au", "8n", 0, 0.1699, 0.2536]], "relaxed_in": "r²SCAN", "before_relaxation": {"source": "a calculated one from the Alexandria database", "space_group": "Cmmm", "cell": {"a": 5.485, "b": 16.399, "c": 7.769}, "sites": [["Ba", "2a", 0, 0, 0], ["Sr", "2d", 0, 0, 0.5], ["Sr", "4i", 0, 0.3324, 0], ["Sr", "4j", 0, 0.3328, 0.5], ["Au", "4l", 0, 0.5, 0.2622], ["Au", "8n", 0, 0.1703, 0.2539]]}}, "values": {"formation_energy_eV_per_atom": -0.759, "energy_above_hull_meV_per_atom": 58, "cohesive_energy_eV_per_atom": 3.39, "band_gap_eV": 0.0, "states_at_fermi_level_per_eV_per_atom": 0.66, "unenhanced_sommerfeld_coefficient_mJ_per_K2_per_mol_of_atoms": 1.55, "density_g_per_cm3": 8.6, "volume_Å3_per_atom": 28.26, "magnetic_order": "none", "formation_energy_with_spin_orbit_eV_per_atom": -0.75, "band_gap_with_spin_orbit_eV": 0.0, "states_at_fermi_level_with_spin_orbit_per_eV_per_atom": 0.64, "dimensions_of_bonding": 3, "is_polar": false, "nearest_neighbours_Å": {"Sr–Au": 3.26, "Ba–Au": 3.37}, "neighbours": {"Ba": "8 Au (4 at 3.37 and 4 at 3.38 Å) and 6 Sr (2 at 3.83 and 4 at 3.85 Å)", "Sr1": "8 Au (4 at 3.28 and 4 at 3.35 Å), 2 Ba at 3.83 Å and 4 Sr at 3.85 Å", "Sr2": "8 Au (2 at 3.29, 4 at 3.34 and 2 at 3.38 Å), 4 Sr (2 at 3.82 and 2 at 3.83 Å) and 2 Ba at 3.85 Å", "Sr3": "8 Au (2 at 3.26, 2 at 3.29 and 4 at 3.31 Å) and 6 Sr (4 at 3.83 and 2 at 3.85 Å)", "Au1": "6 Sr (2 at 3.28, 2 at 3.29 and 2 at 3.38 Å) and 2 Ba at 3.37 Å", "Au2": "7 Sr at 3.26 to 3.35 Å and 1 Ba at 3.38 Å"}, "shortest_distances_of_other_pairs_Å": {"Au–Au": 3.67}, "lowest_mixture_of_other_formulas": [{"formula": "SrAu", "space_group": "P2_1/m", "share_of_atoms": 0.833, "formation_energy_eV_per_atom": -0.822, "structure_is_from": "the Materials Project"}, {"formula": "BaAu", "space_group": "Pnma", "share_of_atoms": 0.167, "formation_energy_eV_per_atom": -0.789, "structure_is_from": "the Materials Project"}], "energy_above_that_mixture_meV_per_atom": 58}, "notes_on_the_results": {"notes": ["No lower state came from starting with parallel spins."]}, "run_times": {"relaxation_and_ground_state": ["The learned potential PET-MAD, first guess at the structure, which DFT may not use (12 atoms): 14 s on 4 vCPUs (AMD EPYC).", "r²SCAN single point, 2 runs (12 atoms): 10 s (120 k-points, light settings) and 14 s (24 k-points, spin-polarised) on 4 vCPUs (AMD EPYC).", "r²SCAN single point, 3 runs (12 atoms): from 11 s to 17 s (both of those: 120 k-points, spin-polarised, light settings) on 16 vCPUs, summing to 44 s.", "r²SCAN relaxation (12 atoms, 144 k-points, 3 steps): 10 s on 16 vCPUs (AMD EPYC).", "r²SCAN single point with band energies (12 atoms, 144 k-points, bands at 116 k-points): 18 s on 16 vCPUs (Intel Xeon).", "r²SCAN single point with density of states (12 atoms, 72 k-points, 576-point k-mesh for the density of states): 20 s on 16 vCPUs (AMD EPYC).", "r²SCAN+SOC single point with density of states (12 atoms, 72 k-points, 576-point k-mesh for the density of states): 53 s on 16 vCPUs (AMD EPYC).", "Together these used 41 vCPU-minutes."]}}